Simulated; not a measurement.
{"formula": "NiPdTe", "space_group": "Pnma", "property": "orbital make-up of the electronic states", "method": {"name": "r²SCAN, with Löwdin's projections of the states", "program": "our DFT code", "known_error": "In our tests on 61 crystals, our DFT code and VASP agreed within 0.05 eV on a centre and 1 point on a share nine times in ten, but another choice of orbitals often changes a share by 10 to 60% of itself, and typically moves a centre by 0.1 eV, or by 0.3 for an early metal's d and 0.7 for a metal's p."}, "notes": ["Our DFT code projects the states on free atoms' orbitals, made orthogonal by Löwdin's method, and our own script averages over energy, so counts and shares are approximate.", "A shell's centre is the mean energy of the middle 80% of its filled states, over all its element's atoms, and its marks are the means around their 10% and 90% points. Its count includes its share of the bonds, so a formally empty shell has one too.", "Energies are from the Fermi level, and states are counted down to −12 eV, or −17 for Te 5s and Te 5p. A shell may have gaps between its marks, so its centre is a mean and needn't be a level. Weight in a distant band can pull a mark far out, and the centre too.", "Densities of states are of both spins, and are converged to about 5%, except beside narrow peaks and in dips. Those at the Fermi level are averaged over about 0.1 eV, so beside a steep edge they take in its tail.", "The rest of the states lies in shells that aren't named, such as most elements' outer s, or in no orbital, as between the atoms. Most metals' empty p shells aren't projected on, so their neighbours' counts and shares take in part of that weight.", "These states are calculated without spin–orbit coupling, which would split Te 5p."], "structure": {"cell": {"a": 8.371, "b": 3.802, "c": 6.269}, "sites": [["Ni", "4c", 0.1058, 0.25, 0.011], ["Pd", "4c", 0.4145, 0.25, 0.8464], ["Te", "4c", 0.3441, 0.25, 0.2619]], "relaxed_in": "r²SCAN", "starting_structure": "a calculated one from the Materials Project"}, "values": {"filled_shells": {"Ni 3d": {"electrons_per_atom": 8.9, "centre_eV": -2.01, "lower_mark_eV": -3.9, "upper_mark_eV": -0.8}, "Pd 4d": {"electrons_per_atom": 9.3, "centre_eV": -2.98, "lower_mark_eV": -5.1, "upper_mark_eV": -1.4}, "Te 5s": {"electrons_per_atom": 1.7, "centre_eV": -12.91, "lower_mark_eV": -13.7, "upper_mark_eV": -7.0}, "Te 5p": {"electrons_per_atom": 4.2, "centre_eV": -5.11, "lower_mark_eV": -7.1, "upper_mark_eV": -1.4}}, "states_at_the_fermi_level_per_eV_per_atom": 0.48, "mean_states_per_eV_per_atom_in_ranges_from_the_fermi_level": {"−1.5 to 0 eV": 1.03, "−0.3 to 0 eV": 0.4, "0 to 0.3 eV": 0.51, "0 to 1.5 eV": 0.43}, "shares_at_the_fermi_level_percent": {"Ni 3d": 41, "Te 5p": 26, "Pd 4d": 21, "Te 5s": 4, "the rest": 7}, "states_at_the_fermi_level_per_eV_per_atom_of_its_element": {"Ni 3d": 0.6, "Pd 4d": 0.31, "Te 5s": 0.064, "Te 5p": 0.38}}, "ground_state": {"method": "r²SCAN", "program": "our DFT code", "energy_above_hull_meV_per_atom": 28, "magnetic_order": "none"}, "notes_on_the_results": {"notes": ["Within 1.5 eV of the Fermi level the density of states, per eV and atom and averaged over about 0.1 eV, is highest (1.73) at −1.20 eV. Within 1.5 eV of the Fermi level it is lowest (0.20) at the upper end of that range."]}, "run_times": {"this_property": ["Our DFT code, r²SCAN single point with density of states (12 atoms, 270 k-points, 1,496-point k-mesh for the density of states): 33 s on 16 vCPUs (AMD EPYC)."]}}